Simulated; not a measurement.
{"formula": "LaGaO3", "space_group": "R-3c", "property": "surface energy and band edges", "of": {"face": "(1 0 -1 4)", "termination": "O, with LaGaO at 1.20 Å beneath it as cut"}, "method": {"name": "r²SCAN on a slab, with HSE06 for the band edges that are marked so", "program": "dft", "known_error": "In our tests on ten faces, ionisation energies were on average 0.4 eV off in HSE06 and 0.8 in r²SCAN, and up to 1.1 and 1.7 too low (MgO), and seven faces' affinities 0.3 and 0.4 eV off on average, and up to 0.9 and 1.2; the surface energy is untested."}, "notes": ["The band edges are the crystal's own, and leave out the face's states in the gap.", "The cut breaks 18.6 La–O (2.76 Å) and 9.3 Ga–O (1.98 Å) bonds per nm², for the two new faces together.", "The slab is bare and stoichiometric. A learned potential (PET-OMat) chose its cut and starting positions, from which r²SCAN relaxed it, with its middle held. A reconstruction may have been missed.", "The remaining notes are on the crystal's structure and ground state.", "The gap in r²SCAN is typically 20 to 30% too narrow, by our tests."], "caution": "Some of these results are doubtful; see the notes after them.", "structure": {"cell": {"a": 5.531, "c": 13.351}, "sites": [["La", "6a", 0, 0, 0.25], ["Ga", "6b", 0, 0, 0], ["O", "18e", 0.4389, 0, 0.25]], "relaxed_in": "r²SCAN", "starting_structure": "a calculated one from the Materials Project", "slab": {"atoms": 60, "thickness_A": 16.4, "surface_cell": {"a": 5.53, "b": 7.78, "gamma": 90.0}}}, "values": {"surface_energy_J_per_m2": 1.24, "ionisation_energy_eV": 6.74, "electron_affinity_eV": 2.29, "ionisation_energy_hse06_eV": 7.44, "electron_affinity_hse06_eV": 1.96, "gap_at_face_eV": 3.38, "filled_surface_states_above_valence_top_eV": 0.26, "empty_surface_states_below_conduction_bottom_eV": 0.81, "tensile_surface_stress_averaged_over_directions_N_per_m": 1.7, "outer_atoms_move_out_from_slab_middle_A": {"O": -0.21}}, "ground_state": {"method": "r²SCAN", "program": "dft", "energy_above_hull_meV_per_atom": 0, "magnetic_order": "none"}, "notes_on_the_results": {"notes": ["The surface stress isn't converged with thickness: a thinner slab gives 1.4 N/m."]}, "run_times": {"this_property": ["The learned potential PET-OMat, first guess at the structure, which DFT may not use (10 atoms): 10 s on 4 vCPUs (Intel Xeon).", "The learned potential PET-OMat, screening and relaxations of candidate slabs, 3 runs (at most 128 atoms): from 54 s (1 face) to 10 min (13 faces) on 16 vCPUs (AMD EPYC), summing to 13 min.", "r²SCAN relaxation in a fixed cell, 6 runs (cell with vacuum): from 51 s (40 atoms, 9 k-points, 8 steps) to 15 min (100 atoms, 6 k-points, 7 steps) on 16 vCPUs, summing to 26 min.", "r²SCAN single point, 7 runs (cell with vacuum): from 11 s (40 atoms, 12 k-points) to 98 s (100 atoms, 12 k-points) on 16 vCPUs (AMD EPYC), summing to 4.1 min.", "r²SCAN single point, 5 runs: from 4 s (10 atoms, 108 k-points) to 19 s (40 atoms, 6 k-points, cell with vacuum) on 4 vCPUs (AMD EPYC), summing to 52 s.", "r²SCAN single point with band energies, 3 runs (12 k-points, cell with vacuum): from 85 s (60 atoms, bands at 22 k-points) to 6.4 min (100 atoms, bands at 18 k-points) on 16 vCPUs (AMD EPYC), summing to 11 min.", "r²SCAN single point with band energies, 2 runs (10 atoms, bands at 1 k-point): 2 s (50 k-points) and 2 s (4×4×4 k-mesh) on 4 vCPUs (AMD EPYC).", "HSE06 single point with band energies (10 atoms, 50 k-points, bands at 1 k-point): 12 s on 16 vCPUs (AMD EPYC).", "HSE06 single point, 3 runs (6 k-points, cell with vacuum): from 5.5 min (40 atoms) to 3.5 h (60 atoms) on 16 vCPUs, summing to 3.7 h.", "Together these used 73 vCPU-hours.", "These runs were for 3 cuts of its faces together."]}}